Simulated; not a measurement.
{"material": "amorphous In₆₁Ga₂₉Sn₁₀ oxide", "nominal_atomic_percent": {"Ga": 11.37, "In": 23.92, "O": 60.78, "Sn": 3.92}, "how_its_cells_were_made": "The learned potential PET-MAD-S 1.6 cooled 6 melts of about 100 atoms (starting temperature 3100 to 3600 K) at 68 to 79 K/ps, with its pressure corrected to DFT's, to 45% of their starting temperature, and then to 300 K in a few ps. VASP, in r²SCAN+rVV10 without spin, then relaxed each glass's atoms and volume at 0 K. Springs kept the hot anions from pairing. So fast a quench leaves more disorder than a real glass has, and the composition may really crystallise or unmix.", "cell": "Number 3 of 6. One cell's values scatter about the glass's.", "atoms_in_the_cell": {"Ga": 11, "In": 25, "O": 62, "Sn": 4}, "structure": {"method": "A learned potential's quench, last relaxed in r²SCAN+rVV10 by our DFT code.", "cubic_cell_side_angstrom": 10.86, "positions_angstrom": {"Ga": [[8.6, 2.94, 0.32], [1.05, 7.57, 3.44], [9.08, 1.27, 3.35], [5.73, 3.14, 6.4], [3.24, 4.95, 4.03], [0.61, 6.21, 8.04], [2.42, 9.98, 8.31], [9.65, 6.61, 5.43], [7.14, 3.38, 3.07], [3.78, 8.5, 5.41], [8.13, 10.79, 9.43]], "In": [[3.64, 4.78, 7.59], [6.29, 2.18, 9.25], [5.99, 0.44, 4.41], [5.62, 9.65, 7.37], [5.99, 10.8, 0.85], [8.54, 1.38, 6.45], [5.62, 4.98, 10.79], [8.43, 4.66, 7.88], [9.39, 9.64, 1.64], [9.74, 6.02, 10.43], [0.17, 4.78, 2.34], [2.11, 4.77, 10.62], [3.22, 1.11, 5.99], [10.11, 9.24, 7.94], [1.43, 2.01, 3.06], [0.54, 1.09, 0.38], [0.63, 10.01, 5.06], [8.2, 6.39, 2.36], [0.68, 3.81, 5.78], [0.23, 2.18, 8.35], [4.55, 7.37, 1.99], [4.17, 2.49, 1.62], [1.05, 8.27, 0.11], [3.28, 1.94, 9.36], [8.47, 9.32, 4.63]], "O": [[5.4, 4.89, 6.13], [6.6, 0.32, 8.41], [2.49, 0.9, 1.46], [3.71, 0.39, 7.96], [7.98, 6.27, 9.32], [5.0, 5.79, 8.88], [2.6, 8.94, 9.83], [7.42, 5.02, 3.76], [4.99, 0.67, 2.61], [3.16, 3.24, 3.3], [9.82, 3.11, 6.89], [1.86, 5.88, 3.15], [5.9, 3.65, 1.75], [10.63, 9.95, 0.02], [5.46, 7.79, 5.99], [10.11, 2.42, 10.25], [2.66, 4.61, 5.76], [9.17, 4.79, 1.18], [7.53, 2.06, 4.43], [5.62, 8.53, 9.29], [3.89, 3.71, 10.76], [7.24, 10.46, 5.9], [7.95, 10.57, 2.95], [7.29, 2.89, 7.34], [8.48, 2.54, 2.12], [4.2, 8.74, 3.56], [1.51, 0.78, 9.41], [0.75, 6.19, 0.54], [7.57, 9.65, 0.31], [4.72, 6.02, 3.66], [4.91, 2.06, 5.25], [10.36, 4.91, 8.8], [0.03, 3.31, 3.89], [8.26, 9.03, 8.78], [3.54, 8.56, 7.47], [4.86, 1.36, 10.66], [1.96, 3.53, 8.81], [9.49, 0.49, 8.18], [10.13, 6.37, 3.62], [1.91, 8.27, 4.97], [3.68, 6.5, 0.28], [7.33, 3.84, 10.01], [8.11, 5.95, 6.22], [1.22, 3.33, 1.19], [2.34, 6.14, 8.65], [0.22, 5.85, 6.3], [4.68, 2.95, 7.99], [1.86, 8.62, 2.03], [9.77, 0.45, 4.97], [0.01, 7.64, 9.07], [4.51, 9.33, 1.05], [1.0, 10.0, 7.14], [10.59, 0.79, 2.32], [9.76, 8.4, 6.01], [7.67, 1.26, 10.69], [9.05, 7.63, 0.85], [1.42, 1.96, 6.45], [2.22, 0.28, 4.12], [7.44, 7.65, 3.89], [10.42, 8.97, 3.44], [4.47, 10.29, 5.61], [6.43, 6.73, 0.93]], "Sn": [[3.9, 7.47, 9.27], [7.31, 7.9, 10.2], [3.24, 10.13, 2.45], [6.35, 6.28, 5.04]]}}, "density": {"method": "The volume that VASP's r²SCAN+rVV10 gave after the learned potential's quench.", "known_error": "It was 4% from the measured density (root mean square) in 45 oxide glasses and dense films.", "g_per_cm3": 6.62}, "thermal_conductivity": {"method": "Calculated by the harmonic theory of Allen and Feldman, in r²SCAN+rVV10 without spin, by our plane-wave PAW DFT code. That relaxed the cell's atoms again at its volume, to 0.003 eV/Å, and found its force constants by perturbation theory, at 500 eV and Γ. They were interpolated to 4×4×4 wavevectors, with the long-ranged forces of the Born charges. A mode's diffusivity sums its couplings to the others by the heat flux, and we gave that sum's delta function a Gaussian's standard deviation of 1 meV, which is four spacings of the lower half of the modes. The modes have Bose–Einstein statistics, and the structure is frozen at every temperature. Anharmonicity, the long free paths of sound waves, any electrons' heat and a film's interfaces are left out.", "known_error": "It usually reads low, and it failed its check on films. For about 55 bulk oxide glasses at room temperature, it gave a median 0.8 of the measured value, and 0.65 to 1.1 for eight in ten. About a quarter of those were measured as diffusivities, which we multiplied by our own heat capacities. For 19 oxide and nitride films the median was 0.8 too, but that range was 0.5 to 1.6, and it predicted the changes between one laboratory's films no better than assuming none. In–Zn and In–Ga–Zn oxides read 0.45 to 0.75, and no oxide of Hf or Zr could be checked. Other temperatures are nearly unchecked, and the cold values can be much lower still, as Si₃N₄'s was at 100 K.", "at_300_k_w_per_m_k": 0.798, "along_x_y_and_z_at_300_k_w_per_m_k": [0.784, 0.825, 0.784], "by_temperature_w_per_m_k": {"100 K": 0.441, "150 K": 0.585, "200 K": 0.684, "250 K": 0.751, "300 K": 0.798, "400 K": 0.853, "500 K": 0.883, "600 K": 0.9}}, "dielectric_response": {"method": "Perturbation theory in r²SCAN+rVV10 by our DFT code, on a shifted 2×2×2 mesh, with the ions' part from the harmonic modes at Γ. One soft mode can dominate that part in a cell.", "known_error": "These weren't themselves checked against measurements. In 356 oxide cells both constants were a median 2% above those of a method in VASP, whose static constant erred by about 25% against measured oxides. That one was 1.6 to 1.8 times too high for five of nine films with much La or Zr, and only 0.4 to 0.6 of the four highest measured constants, those of Nb₂O₅, SrTa₂O₆, LaLuO₃ and a bismuth borate.", "electronic_dielectric_constant": 4.32, "static_dielectric_constant": 14.4, "mean_born_charges_e": {"Ga": 2.99, "In": 3.29, "O": -2.12, "Sn": 4.11}}, "run_times": ["r²SCAN+rVV10 relaxation, perturbation theory with a field and Allen–Feldman sums in our DFT code (102 atoms): 717 s on 16 vCPUs (AMD EPYC)."]}